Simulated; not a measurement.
{"material": "Fm-3m La(110) on P6/mmm TaB₂(10-11)", "family": "joints between two conductors", "design": {"substrate": "TaB2", "film": "La Fm-3m", "fit": 1}, "method": "One abrupt interface between two stoichiometric slabs in vacuum, at 0 K, with the film strained to the substrate. Indices are on the axes of each space group's standard setting. Each crystal was relaxed beforehand in r²SCAN+rVV10 in VASP. The learned potential PET-MAD ranked its faces and endings, and with D3 chose the arrangement, and but for magnetic metals and some other magnets set the film's thinning and inner displacements and each slab's far face, which DFT holds as they are. r²SCAN+rVV10 in our DFT code (PAW, 480 eV, dipole correction) relaxed up to 6 Å on each side of the interface, and the same atoms of each slab alone, for up to three pairs of endings. The values are those of the pair with the highest work of separation less the cost of its two cuts, which is the potential's less what the bare slabs gain in DFT.", "check_against_measurements": {"summary": "The works were compared with published values for 30 pairs. The 6 pairs of solid elements, whose values rest on estimated surface energies, were 0.27 J/m² off (root mean square), but the 24 of a metal on a carbide, nitride or boride, mostly measured as liquid drops and then raised by 28% (the median by which the solid metals' calculated surface energies exceed their liquids' measured surface tensions), were 1.3 J/m² too high on average, and their differences hardly beat predicting none (1.15 against 1.26 J/m²). The work functions of 41 faces, nearly all of elements, were 0.31 eV off, and 0.11 eV too low on average. Works between other compounds, and the distance, are unchecked. About a fifth of the library was added after this comparison: most of its magnets, ordered alloys and semimetals, every crystal of over 24 atoms, and those with Pr, Nd or a noble gas.", "properties": {"work of separation": {"bar": "missed, with an error in a change of 1.18 J/m², against a bar of 0.45 and 1.44 for predicting no change", "least_change_taken_as_resolved": "1.45 J/m²"}, "contact potential": {"bar": "missed, with an error in a change of 0.41 eV, against a bar of 0.30 and 0.82 for predicting no change", "least_change_taken_as_resolved": "0.45 eV"}}}, "warnings": ["Nothing tests how far the two crystals would react in time, or whether this interface could be grown. Other faces, endings or oxygen contents can give very different values."], "caution": "Some of these results are doubtful; see the notes after them.", "substrate": {"formula": "TaB2", "space_group": "P6/mmm", "lattice_lengths_A": [3.082, 3.082, 3.31], "face": "(10-11)", "cells_in_the_ending": 1, "outer_planes_before_relaxing": "B, Ta at 0.3 Å, B at 0.7 Å, B at 2.1 Å", "on_the_relaxed_bare_face": "each element's outermost atom lies at a depth of 0.0 Å for B and 0.4 Å for Ta", "bare_work_function_eV": 4.5}, "film": {"formula": "La", "space_group": "Fm-3m", "lattice_lengths_A": [5.255, 5.255, 5.255], "face": "(110)", "cells_in_the_ending": 1, "outer_planes_before_relaxing": "La, La at 1.9 Å", "note": "The lattice lengths are the unstrained crystal's, and the bare levels the strained film's.", "bare_work_function_eV": 2.93}, "fit": "4 cells of La(110) on 6 of TaB₂(10-11), with [1-11] along [2-1-1-3], in 78.6 Å² and 136 atoms; the film is strained by +1.6% and −0.9% in the plane and −0.1% along its normal", "values": {"work_of_separation_J_per_m2": 2.75, "shortest_distance_across_A": 2.7, "contact_potential_eV": -1.58}, "standard_errors": {}, "definitions": {"work_of_separation_J_per_m2": "The energy to part the interface into two relaxed slabs, with the film still strained.", "shortest_distance_across_A": "The shortest distance between an atom of the substrate and one of the film.", "contact_potential_eV": "The film's work function less the substrate's, on the bare faces that join."}, "search": ["the learned potential PET-MAD, with D3's dispersion, relaxed 32 placings, and has a work of separation of 3.06 J/m² for this one", "TaB₂ ends, before relaxing and in one cell of its face, in B, Ta at 0.3 Å, B at 0.7 Å, B at 2.1 Å"], "other_endings": [], "bonding": "shortest distance across 2.70 Å (La–B, the film's atom first); contacts within 1.17 times their covalent radii and 0.7 Å of both atoms' shortest: La–B 24.2 per nm² at 2.70–3.24 Å, La–Ta 12.7 per nm² at 3.16–3.86 Å", "structure": {"cell_A": [[-3.082, -8.505, 0.0], [9.246, 0.0, 0.0], [0.0, 0.0, 38.4]], "symbols": "B Ta B B Ta B B Ta B B Ta B B Ta B B Ta B B Ta B B Ta B B Ta B B Ta B B Ta B B Ta B B Ta B B Ta B B Ta B B Ta B B Ta B B Ta B B Ta B B Ta B B Ta B B Ta B B Ta B B Ta B B Ta B B Ta B B Ta B B Ta B B Ta B B Ta B B Ta B B Ta B B Ta B B Ta B B Ta B B Ta B La La La La La La La La La La La La La La La La La La La La La La La La La La La La", "substrate_atoms": 108, "positions_from_the_learned_potential_A": [[7.71, -2.41, 7.57], [0.0, -4.19, 7.98], [0.0, -1.76, 7.85], [0.0, -0.67, 9.61], [7.71, -2.48, 9.97], [7.71, -0.07, 10.29], [0.0, -3.18, 11.68], [0.0, -0.77, 12.03], [7.7, -2.62, 12.37], [7.7, -1.5, 13.76], [0.0, -3.35, 14.09], [0.0, -0.95, 14.46], [7.71, -4.06, 15.81], [7.71, -1.66, 16.19], [0.0, -3.48, 16.5], [0.0, -2.37, 18.0], [7.68, -4.17, 18.13], [7.7, -1.77, 18.55], [1.54, -2.41, 7.57], [3.08, -4.19, 7.98], [3.08, -1.76, 7.85], [3.08, -0.67, 9.61], [1.54, -2.48, 9.97], [1.54, -0.07, 10.29], [3.08, -3.18, 11.68], [3.08, -0.77, 12.03], [1.54, -2.62, 12.37], [1.54, -1.5, 13.76], [3.08, -3.35, 14.09], [3.08, -0.95, 14.46], [1.54, -4.07, 15.82], [1.54, -1.66, 16.22], [3.08, -3.49, 16.51], [3.07, -2.38, 17.98], [1.52, -4.21, 18.14], [1.54, -1.81, 18.69], [6.17, -6.67, 7.57], [-1.54, -8.45, 7.98], [-1.54, -6.01, 7.85], [-1.54, -4.92, 9.61], [6.17, -6.73, 9.97], [6.16, -4.33, 10.29], [-1.54, -7.43, 11.68], [-1.54, -5.02, 12.03], [6.16, -6.87, 12.37], [6.16, -5.76, 13.76], [-1.54, -7.6, 14.1], [-1.54, -5.2, 14.44], [6.17, -8.32, 15.84], [6.17, -5.92, 16.17], [-1.54, -7.75, 16.53], [-1.54, -6.6, 17.97], [-3.05, -8.45, 18.21], [6.16, -6.02, 18.53], [4.62, -2.41, 7.57], [6.17, -4.19, 7.98], [6.17, -1.76, 7.85], [6.17, -0.67, 9.61], [4.62, -2.48, 9.97], [4.62, -0.07, 10.29], [6.16, -3.18, 11.68], [6.16, -0.77, 12.03], [4.62, -2.62, 12.37], [4.62, -1.5, 13.76], [6.16, -3.35, 14.09], [6.16, -0.95, 14.45], [4.62, -4.07, 15.82], [4.62, -1.66, 16.18], [6.16, -3.48, 16.48], [6.16, -2.35, 17.96], [4.66, -4.2, 18.14], [4.6, -1.79, 18.54], [0.0, -6.67, 7.57], [1.54, -8.45, 7.98], [1.54, -6.01, 7.85], [1.54, -4.92, 9.61], [0.0, -6.73, 9.97], [0.0, -4.33, 10.29], [1.54, -7.43, 11.68], [1.54, -5.02, 12.03], [0.0, -6.87, 12.37], [-0.0, -5.76, 13.76], [1.54, -7.61, 14.1], [1.54, -5.2, 14.45], [-0.0, -8.32, 15.85], [-0.0, -5.92, 16.18], [1.53, -7.74, 16.52], [1.54, -6.61, 18.01], [-0.0, -8.44, 18.22], [0.01, -6.01, 18.55], [3.08, -6.67, 7.57], [4.62, -8.45, 7.98], [4.62, -6.01, 7.85], [4.62, -4.92, 9.61], [3.08, -6.73, 9.97], [3.08, -4.33, 10.29], [4.62, -7.43, 11.68], [4.62, -5.02, 12.03], [3.08, -6.87, 12.37], [3.08, -5.76, 13.76], [4.62, -7.61, 14.1], [4.62, -5.2, 14.45], [3.08, -8.32, 15.83], [3.08, -5.92, 16.19], [4.63, -7.75, 16.52], [4.62, -6.62, 17.97], [3.07, -8.43, 18.16], [3.09, -6.01, 18.61], [1.6, -4.09, 30.83], [4.68, -5.16, 29.2], [1.61, -4.08, 27.37], [4.68, -5.14, 25.5], [1.82, -4.13, 23.45], [6.08, -4.18, 23.09], [3.21, -3.21, 20.69], [-1.48, -6.21, 30.83], [1.6, -7.29, 29.2], [-1.47, -6.2, 27.37], [1.6, -7.27, 25.5], [-1.08, -6.52, 23.9], [1.6, -6.79, 20.88], [-1.6, -6.07, 20.75], [4.69, -1.96, 30.83], [7.76, -3.03, 29.2], [4.69, -1.95, 27.37], [7.77, -3.01, 25.5], [4.43, -1.46, 23.95], [-0.23, -2.73, 20.81], [6.08, -1.96, 20.75], [4.69, -8.34, 30.83], [1.6, -0.91, 29.2], [4.69, -8.33, 27.37], [1.6, -0.89, 25.5], [4.8, -8.3, 23.57], [1.79, -0.57, 21.52], [4.67, -6.92, 20.75]], "relaxed_positions_A": [[7.71, -2.41, 7.57], [0.0, -4.19, 7.98], [0.0, -1.76, 7.85], [0.0, -0.67, 9.61], [7.71, -2.48, 9.97], [7.71, -0.07, 10.29], [0.0, -3.18, 11.68], [0.0, -0.77, 12.03], [7.7, -2.62, 12.37], [7.7, -1.5, 13.76], [-0.01, -3.34, 14.09], [0.0, -0.93, 14.46], [7.7, -4.05, 15.83], [7.7, -1.65, 16.17], [-0.0, -3.47, 16.52], [-0.0, -2.35, 18.04], [7.68, -4.16, 18.12], [7.7, -1.76, 18.58], [1.54, -2.41, 7.57], [3.08, -4.19, 7.98], [3.08, -1.76, 7.85], [3.08, -0.67, 9.61], [1.54, -2.48, 9.97], [1.54, -0.07, 10.29], [3.08, -3.18, 11.68], [3.08, -0.77, 12.03], [1.54, -2.62, 12.37], [1.54, -1.5, 13.76], [3.07, -3.34, 14.09], [3.08, -0.93, 14.46], [1.53, -4.06, 15.84], [1.54, -1.66, 16.2], [3.07, -3.48, 16.53], [3.06, -2.36, 18.03], [1.51, -4.19, 18.16], [1.53, -1.78, 18.73], [6.17, -6.67, 7.57], [-1.54, -8.45, 7.98], [-1.54, -6.01, 7.85], [-1.54, -4.92, 9.61], [6.17, -6.73, 9.97], [6.16, -4.33, 10.29], [-1.54, -7.43, 11.68], [-1.54, -5.02, 12.03], [6.16, -6.87, 12.37], [6.16, -5.76, 13.76], [-1.55, -7.6, 14.1], [-1.54, -5.19, 14.45], [6.16, -8.31, 15.86], [6.16, -5.91, 16.17], [-1.55, -7.74, 16.55], [-1.54, -6.59, 18.02], [-3.07, -8.44, 18.21], [6.15, -6.0, 18.56], [4.62, -2.41, 7.57], [6.17, -4.19, 7.98], [6.17, -1.76, 7.85], [6.17, -0.67, 9.61], [4.62, -2.48, 9.97], [4.62, -0.07, 10.29], [6.16, -3.18, 11.68], [6.16, -0.77, 12.03], [4.62, -2.62, 12.37], [4.62, -1.5, 13.76], [6.15, -3.34, 14.09], [6.16, -0.94, 14.45], [4.61, -4.05, 15.83], [4.61, -1.65, 16.18], [6.15, -3.47, 16.49], [6.15, -2.33, 18.0], [4.65, -4.19, 18.14], [4.61, -1.78, 18.58], [0.0, -6.67, 7.57], [1.54, -8.45, 7.98], [1.54, -6.01, 7.85], [1.54, -4.92, 9.61], [0.0, -6.73, 9.97], [0.0, -4.33, 10.29], [1.54, -7.43, 11.68], [1.54, -5.02, 12.03], [0.0, -6.87, 12.37], [0.0, -5.76, 13.76], [1.53, -7.6, 14.1], [1.54, -5.19, 14.45], [-0.01, -8.31, 15.87], [-0.01, -5.91, 16.18], [1.53, -7.73, 16.54], [1.54, -6.59, 18.06], [-0.01, -8.43, 18.22], [-0.0, -6.0, 18.59], [3.08, -6.67, 7.57], [4.62, -8.45, 7.98], [4.62, -6.01, 7.85], [4.62, -4.92, 9.61], [3.08, -6.73, 9.97], [3.08, -4.33, 10.29], [4.62, -7.43, 11.68], [4.62, -5.02, 12.03], [3.08, -6.87, 12.37], [3.08, -5.76, 13.76], [4.61, -7.6, 14.09], [4.62, -5.19, 14.45], [3.07, -8.31, 15.84], [3.08, -5.91, 16.19], [4.62, -7.74, 16.53], [4.61, -6.6, 18.01], [3.07, -8.41, 18.16], [3.08, -5.99, 18.65], [1.54, -3.98, 31.3], [4.61, -5.05, 29.67], [1.54, -3.96, 27.84], [4.62, -5.03, 25.97], [1.69, -3.99, 23.87], [5.94, -4.08, 23.43], [3.23, -3.18, 20.78], [-1.55, -6.1, 31.3], [1.53, -7.17, 29.67], [-1.54, -6.09, 27.84], [1.53, -7.15, 25.97], [-1.19, -6.36, 24.14], [1.54, -6.75, 20.96], [-1.64, -5.82, 20.82], [4.62, -1.85, 31.3], [7.69, -2.92, 29.67], [4.62, -1.84, 27.84], [7.7, -2.9, 25.97], [4.4, -1.24, 24.07], [-0.24, -2.75, 20.88], [6.11, -1.77, 20.83], [4.62, -8.23, 31.3], [1.53, -0.8, 29.67], [4.62, -8.22, 27.84], [1.53, -0.78, 25.97], [4.75, -8.22, 24.04], [1.67, -0.42, 21.66], [4.69, -6.89, 20.83]], "largest_force_eV_per_A": 0.063}, "notes_on_the_results": {"warnings": ["The joined cell has rearranged, moving an atom of La in La by 2.0 Å, and another search could end elsewhere.", "Alone, the slab of La has rearranged, moving an atom of La by 2.1 Å, much as in the joined cell. Its bare levels are that slab's, and the work is measured against it.", "In the joined cell, through much of the slab of La, some distances between neighbours have changed by about 0.5 Å beyond any strain, so it may no longer have the structure that is named."]}, "run_times": ["structure search with the learned potential PET-MAD and D3 (136 atoms): 327 s on 16 vCPUs (AMD EPYC).", "r²SCAN+rVV10 relaxation of a slab in our DFT code, 2 runs (108 to 136 atoms): 66 to 503 s each on 16 vCPUs (AMD EPYC, Intel Xeon).", "r²SCAN+rVV10 single point of a slab in our DFT code, 2 runs (108 to 136 atoms): 69 to 213 s each on 16 vCPUs (AMD EPYC).", "r²SCAN+rVV10 relaxation of a slab in our DFT code (28 atoms): 168 s on 16 vCPUs (AMD EPYC).", "r²SCAN+rVV10 single point of a slab in our DFT code (28 atoms): 98 s on 16 vCPUs (AMD EPYC)."]}